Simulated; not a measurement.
{"formula": "Ba2YScS5", "space_group": "Cmc2_1", "property": "band gap", "method": {"name": "HSE06, without phonons or spin–orbit coupling, but for the values that name the coupling", "program": "dft", "known_error": "In our tests on 150 semiconductors to which it gave 1 to 4 eV, HSE06 missed the measured gap by 0.3 eV on average, and was up to about 1 eV too narrow in ionic ones."}, "notes": ["Coordinates of k are in the reciprocal axes of the conventional cell."], "structure": {"cell": {"a": 4.187, "b": 17.012, "c": 13.14}, "sites": [["Ba", "4a", 0, 0.1066, 0], ["Ba", "4a", 0, 0.1425, 0.3844], ["Y", "4a", 0, 0.2121, 0.673], ["Sc", "4a", 0, 0.4736, 0.2348], ["S", "4a", 0, 0.0517, 0.64], ["S", "4a", 0, 0.2832, 0.0375], ["S", "4a", 0, 0.3234, 0.3059], ["S", "4a", 0, 0.3726, 0.6905], ["S", "4a", 0, 0.4899, 0.9119]], "relaxed_in": "r²SCAN+rVV10", "starting_structure": "a calculated one from the Alexandria database"}, "values": {"band_gap_eV": 2.73, "gap_type": "indirect", "valence_top_at": "Γ", "conduction_bottom_at": "zone-boundary point k = (0, 1, 0)", "least_direct_gap_eV": 2.97, "least_direct_gap_at": "zone-boundary point k = (0, 1, 0)", "band_gap_with_spin_orbit_eV": 2.72}, "ground_state": {"method": "r²SCAN+rVV10", "program": "dft", "energy_above_hull_meV_per_atom": 56, "band_gap_eV": 2.16, "magnetic_order": "none"}, "notes_on_the_results": {"notes": ["The gap with spin–orbit coupling is HSE06's, less the 0.01 eV that the coupling takes from the gap in r²SCAN on this structure."]}, "run_times": {"this_property": ["HSE06 single point with band energies (18 atoms, 24 k-points, bands at 3 k-points): 59 s on 16 vCPUs (AMD EPYC).", "r²SCAN single point, 2 runs (18 atoms): 22 s (24 k-points) and 39 s (96 k-points) on 4 vCPUs (AMD EPYC).", "r²SCAN single point with band energies (18 atoms, 24 k-points, bands at 48 k-points): 19 s on 16 vCPUs (AMD EPYC).", "r²SCAN single point with band energies (18 atoms, 24 k-points, bands at 8 k-points): 30 s on 4 vCPUs (AMD EPYC).", "r²SCAN+SOC single point with band energies (18 atoms, 24 k-points, with a search for the band edges over many further k-points): 1.7 min on 16 vCPUs (AMD EPYC).", "Together these used 55 vCPU-minutes.", "Of these, the runs added for a study of the band edges with spin–orbit coupling (methods run: r²SCAN, r²SCAN+SOC) used 39 vCPU-minutes.", "A calculation may also rest on runs that weren't added for it."]}}